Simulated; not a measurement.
{"formula": "TiTa3Mo2", "space_group": "P4/mmm", "property": "electric field gradients and quadrupole couplings", "method": {"name": "r²SCAN", "program": "dft", "known_error": "In our tests on 74 crystals, 83 quadrupole couplings of various elements lay typically 10% from the measured ones, and within 25% four times in five, though small ones can be far off."}, "notes": ["The gradients are for atoms at rest. Vzz is the tensor's principal value of largest size. A coupling is the size of eQVzz/h, for the isotope's tabulated quadrupole moment Q (Stone, IAEA, INDC(NDS)-0833, 2021). A site's number counts its element's sites in the structure's order.", "Spin–orbit coupling is left out, which can move the gradients at and beside Ta. In our tests it moved some heavy elements' by next to nothing, and Bi's in Bi₂Se₃ by over half."], "caution": "Some of these results are doubtful; see the notes after them.", "values": {"sites": {"Ti": {"Vzz_1e21_V_per_m2": -0.42, "asymmetry": 0.0, "Vzz_axis": "along c", "isotope": "49Ti", "quadrupole_coupling_size_MHz": 2.49, "highest_NQR_line_MHz": 0.534}, "Ta1": {"Vzz_1e21_V_per_m2": -6.5, "asymmetry": 0.0, "isotope": "181Ta", "quadrupole_coupling_size_MHz": 498, "highest_NQR_line_MHz": 107}, "Ta2": {"Vzz_1e21_V_per_m2": 5.14, "asymmetry": 0.0, "isotope": "181Ta", "quadrupole_coupling_size_MHz": 394, "highest_NQR_line_MHz": 84.5}, "Mo": {"Vzz_1e21_V_per_m2": null}}}, "structure": {"cell": {"a": 3.228, "c": 9.766}, "sites": [["Ti", "1a", 0, 0, 0], ["Ta", "1d", 0.5, 0.5, 0.5], ["Ta", "2h", 0.5, 0.5, 0.1781], ["Mo", "2g", 0, 0, 0.3329]], "relaxed_in": "r²SCAN", "starting_structure": "a calculated one from the Alexandria database"}, "ground_state": {"method": "r²SCAN", "program": "dft", "energy_above_hull_meV_per_atom": 42, "magnetic_order": "none"}, "notes_on_the_results": {"notes": ["In 10²¹ V/m², Vzz comes out as −0.27 (asymmetry 0.00) at Mo. That isn't given as a value, since it changes much with the k-points.", "At Ti, a coarser mesh of k-points changes the gradient by 18%.", "At Ta1 and Ta2, a coarser mesh of k-points may change the gradient by up to a quarter, or by 0.04 × 10²¹ V/m² where it is small."]}, "run_times": {"this_property": ["r²SCAN single point with electric field gradients (6 atoms, 3,888 k-points): 11 s on 16 vCPUs (AMD EPYC).", "r²SCAN single point with electric field gradients (6 atoms, 1,800 k-points): 16 s on 4 vCPUs (AMD EPYC).", "Together these used 4.0 vCPU-minutes."]}}